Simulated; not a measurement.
{"formula": "Cu2Hg0.5Fe0.5GeS4", "space_group": "I-42m", "property": "random alloy", "of": {"alloy": "Cu2Hg1-xFexGeS4", "x": 0.5}, "method": {"name": "r²SCAN on a special quasirandom cell of 128 atoms, at 0 K and without the entropy of mixing; the gap is HSE06's without spin–orbit coupling, from that cell's highest filled level to its lowest empty one", "program": "The DFT code, and icet 4.0 for the arrangement", "known_error": "We have no test on such alloys, and in our tests on seven alloys with a gap and no moments, whose interaction parameters were between 0 and 0.25 eV, those lay 0.03 eV from measured or fitted values on average, usually above."}, "notes": ["In our tests two codes' mixing energies differed by up to 1.3 meV per atom, which here would be 0.04 eV in the interaction parameter.", "Without a U, r²SCAN's gap in a compound with moments on an open d shell can be several times too narrow, or missing.", "r²SCAN can choose the wrong magnetic order for an end member, or give one to a crystal that really has none.", "Spin–orbit coupling is left out, which may narrow the gap.", "The distances are means over each shared site's 4 nearest atoms.", "Our list of phases has no other structure of this formula, so none was compared."], "values": {"band_gap_eV": null, "mixing_energy_meV_per_atom": 3.4, "interaction_parameter_eV_per_shared_site": 0.107, "formation_energy_eV_per_atom": -0.421, "net_spin_moment_μB_per_atom": 0.0, "mean_sizes_of_spin_moments_in_atomic_spheres_μB": {"Fe": 3.23}, "density_g_per_cm3": 4.95, "volume_Å3_per_atom": 19.13, "volume_above_vegards_law_percent": -0.1, "mean_nearest_neighbour_distances_Å": {"Hg–S": 2.55, "Fe–S": 2.33}}, "structure": {"cell": {"a": 5.4, "c": 10.499}, "sites": [["Cu", "4d", 0, 0.5, 0.25], [{"Hg": 0.5, "Fe": 0.5}, "2a", 0, 0, 0], ["Ge", "2b", 0, 0, 0.5], ["S", "8i", 0.235, 0.235, 0.3696]], "relaxed_in": "r²SCAN", "starting_structure": "one between the relaxed Cu2HgGeS4 and Cu2FeGeS4, both begun in the structure of Cu2HgGeS4, which is a measured one from the Crystallography Open Database"}, "ground_state": {"method": "r²SCAN", "program": "dft", "energy_above_hull_meV_per_atom": 3}, "notes_on_the_results": {"notes": ["Its gap in HSE06 has no value. The magnetic cell is over our size limit for HSE06, of about 1370 valence electrons.", "The cell's spins were started in the antiferromagnetic order that was found for Cu2FeGeS4. No other start was tried, so a lower state may exist, and a real alloy's spins may be disordered. The mixing energy is taken from each end member's own lowest state, which for Cu2HgGeS4 has no moments.", "The structure is the supercell's average, in Cu2HgGeS4's symmetry, and the atoms lie up to 0.18 Å from its sites. A learned potential took the relaxation's first steps, and DFT finished it.", "The formation energy is relative to fcc Cu, solid Hg, ferromagnetic bcc Fe, diamond Ge and orthorhombic S₈."]}, "run_times": {"this_property": ["r²SCAN single point, 16 runs: from 6 s (8 atoms, 75 k-points, spin-polarised, light settings) to 30 s (16 atoms, 64 k-points, spin-polarised, light settings) on 4 vCPUs, summing to 3.8 min.", "r²SCAN single point, 4 runs (spin-polarised): from 10 s (16 atoms, 64 k-points, light settings) to 8.3 min (128 atoms, 18 k-points) on 16 vCPUs (AMD EPYC), summing to 9.1 min.", "r²SCAN relaxation, 3 runs (8 atoms): from 7 s (147 k-points, 4 steps) to 30 s (147 k-points, spin-polarised, 6 steps) on 4 vCPUs, summing to 57 s.", "r²SCAN relaxation (128 atoms, 12 k-points, spin-polarised, 4 steps): 7.2 min on 16 vCPUs (AMD EPYC).", "r²SCAN single point with band energies, 3 runs (8 atoms, 147 k-points): from 5 s (bands at 3 k-points) to 17 s (bands at 90 k-points) on 4 vCPUs (AMD EPYC), summing to 31 s.", "r²SCAN single point with band energies, 6 runs (spin-polarised): from 22 s (16 atoms, 128 k-points, bands at 33 k-points) to 22 min (128 atoms, 18 k-points, bands at 38 k-points) on 16 vCPUs (AMD EPYC), summing to 55 min.", "r²SCAN+SOC single point with band energies (8 atoms, 75 k-points, bands at 8 k-points): 19 s on 4 vCPUs (AMD EPYC).", "r²SCAN+SOC single point with band energies (8 atoms, 75 k-points, with a search for the band edges over many further k-points): 12 s on 16 vCPUs (AMD EPYC).", "The learned potential PET-OMat, first guess at the structure, which DFT may not use (8 atoms): 11 s on 4 vCPUs (AMD EPYC).", "The learned potential PET-OMat, relaxations of the shaken end members, with the choice of their supercell (128 atoms): 61 s on 4 vCPUs (AMD EPYC).", "icet and the learned potential PET-OMat, search for a special quasirandom structure, and its relaxation to start DFT from (128 atoms): 50 s on 4 vCPUs (AMD EPYC).", "Together these used 19 vCPU-hours.", "Of these, the runs added for a random alloy's supercell (methods run: r²SCAN, a learned potential) used 19 vCPU-hours.", "A calculation may also rest on runs that weren't added for it.", "Its runs, timed or not, include those on its pure end members."]}}